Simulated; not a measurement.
{"material": "amorphous SiO₂/largely crystalline HfO₂ with an oxide layer of 50% La and 50% Lu, at 10.9×10¹⁴ cations/cm²", "family": "thinner and thicker dipole layers between amorphous silica and largely crystalline hafnia", "design": {"dopant": "La", "codopant": "Lu", "share": 50, "cations": 12}, "added_cations_1e14_per_cm2": {"La": 5.44, "Lu": 5.44}, "method": "Learned potentials made this structure. NEP89 quenched the two films, and PET-MAD relaxed them, and then, with every mass set to 25 u, melted the middle of the stack at 5000 K, held it at 3200 K for 4.5 ps, cooled it to 1400 K in 9 ps and then to 100 K, and relaxed it. r²SCAN at 500 eV (PAW, Γ point, dipole correction) then relaxed it for up to 12 steps, towards 0.12 eV/Å. Atoms tagged 0 stayed where the potentials put them, and those tagged 2 moved as one body. The undoped stacks' and crystalline oxides' values were calculated beforehand in the DFT code, with the same PAW files. A threshold shift is the vacuum step of a blank, which is the same stack with a layer of HfO₂, less this stack's. The blank's layer has as many cations as this one. What HSE06 adds to the blank is taken from a blank with eight. No cell was tested for whether bonds still join the silica to the hafnia.", "check_against_measurements": "At this dose the method failed its check. With La, Al and Y, mean shifts from the blank were 0.37 V off, where predicting no shift gives 0.29, though the three came out in the measured order. From the stack with no layer, which wasn't the check's zero, they were 0.20 V off. The measured values were interpolated or scaled from other doses, and the other elements and quantities are unchecked at this one. Measured with La alone, in other stacks: −55 mV for each 10¹⁴/cm² (Suarez-Segovia et al., IEEE Electron Device Letters), and −0.35 V from a cap of unknown dose (Sato et al., VLSI Symposium 2008). No measured shift was compared for Lu.", "limits": "There is no silicon channel, gate metal or fixed charge, and the layer was put at the interface by hand. The potentials have no explicit long-range electrostatics. PET-MAD's energies favour large dipoles more than r²SCAN's do, so it probably exaggerates differences between layers. The slab's free faces can set its gap. The melt's height is fixed by an assumed volume for each oxide, which the added thickness mostly repeats.", "note": "This is one small glass. Its step scatters from glass to glass by 0.6 to 1.2 V, depending on the layer, so only the mean of many is a prediction. A state's shares are as the DFT code divides it among the atoms, and another division would give other shares.", "zero_of_the_shifts": "The blank only adds HfO₂ to HfO₂, which should shift nothing, yet its vacuum step lies 0.41 ± 0.05 V from that of the stack with no layer, for an unknown cause. So the zero of these shifts is unsure by about that much, and those from the blank were mostly more negative than the measured ones.", "threshold_shift_of_all_cells_V": {"mean": -0.626, "standard_error": 0.07, "cells": 127, "mean_from_the_stack_with_no_layer": -0.213}, "r2SCAN": {"vacuum_step_hafnia_less_silica_eV": -0.911, "slab_gap_eV": 3.711, "highest_filled_state_shares": {"O": 0.87, "Si": 0.0, "Hf": 0.01, "Lu": 0.11, "La": 0.01}, "lowest_empty_state_shares": {"O": 0.44, "Si": 0.0, "Hf": 0.55, "Lu": 0.0, "La": 0.01}, "threshold_shift_V": -0.547, "largest_force_left_eV_per_angstrom": 0.118, "dopants": {"La": {"effective_coordination_number": 5.31, "oxygen_bond_angstrom": 2.406, "share_of_its_oxygens_on_Si": 0.37, "share_of_its_oxygens_on_Hf": 0.59}, "Lu": {"effective_coordination_number": 5.68, "oxygen_bond_angstrom": 2.246, "share_of_its_oxygens_on_Si": 0.35, "share_of_its_oxygens_on_Hf": 0.61}}, "Si_O_Si_bridges": 41, "oxygens_on_one_Si": 14, "O_O_bonds": 0}, "structure_from_the_learned_potentials": {"cell_angstrom": [10.5, 10.5, 31.0], "elements": "O O O O O O O O O Si O O Si Si O Si Si Si O O O O O O O Si O O O O O Si O O O O O O O O O O Si Si Si O Si O O O Si O O O Si Si O O Si Si Si O Si O Si Si O O Si O Si Si O Hf O O O O O O O Hf Hf O O O Hf Hf O Hf O O O Hf Hf O Hf O O O Hf O O O O O O Hf O O O O Hf O O Hf O Hf Hf O O O O Hf O Hf O O O O O Hf O Hf Hf O Hf Hf O Hf O Hf O O Lu O O O Lu O La O O O Lu O La La La Lu O O O O Lu O La Lu O O La O O O", "tags": "100100010010101110101101110110001101111000110010000000101110111110110000222121121221112121122211111112121211212221111122122112111222221221222122111111111111111111111111111111", "positions_angstrom": [[0.238, 6.954, 11.725], [7.977, 2.748, 7.028], [0.426, 9.484, 7.611], [6.41, 10.289, 10.404], [2.584, 2.646, 5.901], [4.185, 0.449, 6.362], [9.515, 9.741, 5.424], [1.693, 5.593, 10.088], [2.039, 4.202, 7.927], [7.746, 1.691, 8.224], [0.055, 9.907, 12.291], [6.371, 1.012, 7.767], [2.405, 0.548, 9.535], [0.568, 9.525, 5.984], [8.881, 2.852, 14.024], [5.291, 5.017, 9.863], [1.564, 5.96, 11.662], [9.56, 9.828, 8.398], [8.463, 8.262, 11.91], [1.297, 8.131, 5.487], [8.57, 6.089, 10.343], [8.492, 0.651, 11.601], [8.597, 4.931, 5.787], [9.319, 8.103, 15.538], [7.478, 2.153, 9.754], [5.213, 3.157, 12.408], [0.085, 3.268, 6.399], [5.845, 8.821, 15.362], [5.567, 6.29, 10.829], [8.351, 9.051, 7.643], [9.152, 0.88, 8.228], [5.559, 10.349, 7.02], [3.814, 2.66, 13.046], [6.065, 3.976, 13.512], [2.138, 6.81, 7.662], [3.975, 0.57, 9.894], [9.818, 9.513, 9.938], [6.154, 1.83, 12.068], [1.201, 1.141, 10.567], [9.245, 4.48, 8.371], [2.243, 1.184, 8.053], [7.773, 6.522, 7.738], [0.008, 9.249, 15.495], [4.575, 7.291, 11.61], [9.147, 3.828, 6.862], [1.614, 5.299, 5.604], [7.083, 1.156, 10.97], [8.038, 7.598, 5.401], [1.598, 0.23, 5.651], [6.657, 4.666, 8.998], [1.607, 3.85, 6.409], [4.051, 5.562, 8.921], [10.165, 6.702, 6.767], [6.602, 9.758, 5.88], [8.88, 9.779, 12.399], [1.216, 6.734, 6.327], [3.612, 10.229, 15.616], [5.878, 0.986, 15.697], [5.003, 9.788, 9.802], [2.69, 1.112, 6.484], [9.11, 6.73, 11.75], [3.016, 6.771, 12.015], [0.601, 10.068, 10.775], [4.396, 8.593, 10.671], [5.172, 10.104, 16.113], [8.066, 5.465, 8.918], [4.933, 3.823, 10.901], [1.907, 9.504, 9.969], [8.619, 6.443, 6.365], [5.19, 9.317, 8.252], [2.451, 5.576, 8.675], [8.099, 9.102, 6.031], [5.544, 3.996, 23.782], [4.075, 7.497, 25.169], [2.779, 2.25, 25.544], [2.33, 7.653, 20.047], [5.221, 9.246, 25.594], [1.461, 5.766, 21.939], [9.727, 6.956, 20.028], [8.074, 3.998, 23.592], [3.839, 1.785, 20.9], [6.661, 5.746, 24.072], [1.41, 2.25, 24.069], [1.972, 3.693, 19.7], [5.159, 9.679, 17.686], [1.408, 2.408, 15.232], [1.411, 9.248, 24.067], [7.678, 4.442, 14.849], [10.472, 2.246, 25.596], [3.658, 2.626, 18.804], [4.657, 5.915, 18.398], [2.78, 9.251, 25.541], [2.778, 5.752, 25.543], [4.074, 0.496, 25.172], [8.578, 0.168, 21.583], [4.466, 3.952, 20.187], [2.883, 5.724, 17.194], [5.429, 1.633, 18.876], [0.692, 9.656, 16.957], [4.083, 9.821, 20.92], [5.664, 0.733, 20.71], [2.824, 7.498, 23.584], [7.336, 6.518, 19.1], [5.219, 5.746, 25.594], [7.577, 0.517, 19.879], [8.029, 5.749, 25.548], [6.67, 2.104, 21.924], [5.686, 5.519, 20.081], [0.294, 3.999, 23.782], [1.74, 9.127, 22.029], [0.295, 7.499, 23.781], [10.473, 9.248, 25.594], [9.325, 7.498, 25.174], [9.324, 5.038, 15.904], [1.599, 2.417, 21.997], [8.061, 3.729, 21.432], [1.04, 0.646, 20.072], [2.413, 0.518, 21.482], [4.073, 3.996, 25.172], [8.075, 0.498, 23.59], [0.944, 6.075, 17.421], [8.031, 2.25, 25.549], [8.076, 7.497, 23.59], [0.296, 2.592, 20.19], [7.214, 3.887, 19.628], [6.662, 2.248, 24.074], [6.826, 9.555, 21.9], [3.606, 3.785, 17.174], [4.135, 5.825, 21.671], [2.824, 0.498, 23.586], [5.546, 0.498, 23.782], [9.327, 0.497, 25.173], [0.296, 0.498, 23.778], [1.41, 5.75, 24.068], [3.75, 7.801, 21.468], [5.221, 2.247, 25.599], [6.662, 9.248, 24.072], [2.904, 4.209, 21.467], [5.548, 7.497, 23.781], [9.324, 3.997, 25.176], [8.03, 9.25, 25.547], [0.628, 7.507, 21.2], [2.822, 3.998, 23.588], [10.472, 5.748, 25.597], [0.323, 1.338, 16.838], [5.28, 7.665, 12.995], [9.896, 2.715, 18.41], [1.152, 8.345, 14.709], [7.768, 7.577, 21.058], [8.682, 0.884, 16.922], [2.716, 9.447, 18.097], [8.001, 9.859, 13.738], [9.549, 8.963, 21.54], [3.537, 7.62, 16.854], [0.331, 6.317, 15.306], [8.578, 6.056, 13.129], [3.729, 2.313, 15.292], [6.062, 7.42, 17.376], [3.409, 7.935, 14.549], [7.974, 1.161, 15.024], [2.523, 5.802, 15.248], [9.341, 2.023, 21.532], [6.773, 6.204, 15.44], [7.212, 3.225, 16.306], [7.49, 2.087, 18.15], [2.493, 1.306, 17.835], [0.489, 2.596, 13.261], [7.282, 7.752, 14.069], [9.76, 4.327, 20.626], [5.518, 7.586, 20.55], [9.345, 5.264, 18.395], [7.063, 5.588, 21.823], [10.206, 0.246, 14.889], [1.22, 4.765, 12.667]]}, "structure_after_r2SCAN": {"cell_angstrom": [10.5, 10.5, 31.0], "elements": "O O O O O O O O O Si O O Si Si O Si Si Si O O O O O O O Si O O O O O Si O O O O O O O O O O Si Si Si O Si O O O Si O O O Si Si O O Si Si Si O Si O Si Si O O Si O Si Si O Hf O O O O O O O Hf Hf O O O Hf Hf O Hf O O O Hf Hf O Hf O O O Hf O O O O O O Hf O O O O Hf O O Hf O Hf Hf O O O O Hf O Hf O O O O O Hf O Hf Hf O Hf Hf O Hf O Hf O O Lu O O O Lu O La O O O Lu O La La La Lu O O O O Lu O La Lu O O La O O O", "tags": "100100010010101110101101110110001101111000110010000000101110111110110000222121121221112121122211111112121211212221111122122112111222221221222122111111111111111111111111111111", "positions_angstrom": [[0.267, 7.095, 11.58], [7.977, 2.748, 7.028], [0.426, 9.484, 7.611], [6.458, 10.358, 10.377], [2.584, 2.646, 5.901], [4.185, 0.449, 6.362], [9.515, 9.741, 5.424], [1.724, 5.565, 10.113], [2.039, 4.202, 7.927], [7.746, 1.691, 8.224], [0.097, 9.919, 12.251], [6.371, 1.012, 7.767], [2.439, 0.562, 9.533], [0.568, 9.525, 5.984], [8.942, 2.997, 13.857], [5.3, 5.045, 9.848], [1.599, 6.109, 11.645], [9.56, 9.828, 8.398], [8.483, 8.348, 11.857], [1.297, 8.131, 5.487], [8.593, 6.136, 10.302], [8.575, 0.726, 11.512], [8.597, 4.931, 5.787], [9.466, 8.205, 15.283], [7.489, 2.215, 9.726], [5.254, 3.216, 12.383], [0.085, 3.268, 6.399], [5.955, 8.997, 15.261], [5.599, 6.347, 10.756], [8.351, 9.051, 7.643], [9.152, 0.88, 8.228], [5.559, 10.349, 7.02], [3.837, 2.704, 12.956], [6.081, 4.073, 13.473], [2.138, 6.81, 7.662], [4.011, 0.62, 9.867], [9.856, 9.504, 9.921], [6.231, 1.902, 12.07], [1.23, 1.151, 10.546], [9.245, 4.48, 8.371], [2.243, 1.184, 8.053], [7.773, 6.522, 7.738], [0.154, 9.351, 15.293], [4.647, 7.345, 11.58], [9.147, 3.828, 6.862], [1.614, 5.299, 5.604], [7.133, 1.224, 10.956], [8.038, 7.598, 5.401], [1.598, 0.23, 5.651], [6.657, 4.666, 8.998], [1.607, 3.85, 6.409], [4.051, 5.562, 8.921], [10.165, 6.702, 6.767], [6.602, 9.758, 5.88], [8.93, 9.866, 12.341], [1.216, 6.734, 6.327], [3.712, 10.383, 15.492], [5.963, 1.171, 15.557], [5.047, 9.843, 9.795], [2.69, 1.112, 6.484], [9.143, 6.826, 11.678], [3.068, 6.875, 11.949], [0.642, 10.069, 10.745], [4.45, 8.676, 10.693], [5.273, 10.29, 15.99], [8.066, 5.465, 8.918], [4.96, 3.859, 10.881], [1.954, 9.511, 9.947], [8.619, 6.443, 6.365], [5.19, 9.317, 8.252], [2.451, 5.576, 8.675], [8.099, 9.102, 6.031], [5.79, 4.166, 23.611], [4.32, 7.667, 24.998], [3.024, 2.42, 25.373], [2.527, 7.815, 19.863], [5.467, 9.416, 25.424], [1.697, 5.939, 21.771], [9.938, 7.117, 19.874], [8.319, 4.168, 23.421], [4.071, 1.97, 20.808], [6.906, 5.916, 23.902], [1.656, 2.42, 23.898], [2.196, 3.863, 19.542], [5.263, 9.905, 17.572], [1.444, 2.604, 15.12], [1.657, 9.418, 23.896], [7.78, 4.601, 14.749], [10.718, 2.416, 25.425], [3.853, 2.798, 18.652], [4.853, 6.081, 18.284], [3.025, 9.421, 25.371], [3.023, 5.923, 25.372], [4.32, 0.667, 25.001], [8.773, 0.336, 21.403], [4.682, 4.112, 20.025], [3.064, 5.894, 17.078], [5.622, 1.823, 18.742], [0.806, 9.765, 16.769], [4.272, 9.992, 20.709], [5.863, 0.901, 20.544], [3.07, 7.668, 23.414], [7.546, 6.683, 18.944], [5.465, 5.916, 25.424], [7.767, 0.65, 19.701], [8.274, 5.92, 25.378], [6.919, 2.257, 21.754], [5.906, 5.67, 19.931], [0.54, 4.169, 23.612], [1.969, 9.293, 21.858], [0.541, 7.669, 23.611], [10.718, 9.418, 25.424], [9.571, 7.668, 25.004], [9.471, 5.189, 15.72], [1.801, 2.58, 21.823], [8.307, 3.899, 21.266], [1.302, 0.809, 19.864], [2.629, 0.686, 21.314], [4.319, 4.166, 25.002], [8.32, 0.668, 23.419], [1.101, 6.168, 17.211], [8.276, 2.42, 25.379], [8.321, 7.667, 23.42], [0.516, 2.762, 20.005], [7.442, 4.058, 19.483], [6.907, 2.419, 23.904], [7.037, 9.722, 21.743], [3.836, 3.968, 17.058], [4.365, 6.001, 21.496], [3.07, 0.669, 23.415], [5.792, 0.669, 23.612], [9.572, 0.667, 25.002], [0.541, 0.668, 23.608], [1.655, 5.92, 23.898], [3.964, 7.964, 21.281], [5.466, 2.417, 25.428], [6.908, 9.418, 23.901], [3.14, 4.372, 21.303], [5.794, 7.667, 23.61], [9.57, 4.168, 25.005], [8.276, 9.421, 25.376], [0.84, 7.671, 21.031], [3.067, 4.169, 23.417], [10.717, 5.919, 25.426], [0.437, 1.458, 16.678], [5.404, 7.684, 12.943], [10.076, 2.853, 18.245], [1.305, 8.452, 14.518], [7.982, 7.746, 20.877], [8.799, 1.007, 16.776], [2.83, 9.655, 17.972], [8.028, 10.0, 13.649], [9.772, 9.159, 21.356], [3.672, 7.802, 16.796], [0.549, 6.353, 15.044], [8.634, 6.13, 13.042], [3.784, 2.473, 15.219], [6.195, 7.668, 17.335], [3.589, 8.103, 14.482], [8.05, 1.321, 14.896], [2.786, 5.938, 15.137], [9.566, 2.175, 21.329], [6.902, 6.356, 15.42], [7.384, 3.369, 16.199], [7.692, 2.254, 18.04], [2.673, 1.522, 17.615], [0.548, 2.731, 13.144], [7.42, 7.882, 14.041], [9.996, 4.488, 20.449], [5.74, 7.768, 20.372], [9.515, 5.432, 18.184], [7.308, 5.762, 21.669], [10.319, 0.36, 14.714], [1.207, 5.057, 12.8]]}, "run_times": ["melt and quench of 2 cells with the learned potential PET-MAD, 64 runs (174 atoms): 2,757 to 5,370 s each on 4 vCPUs (AMD EPYC, Intel Xeon).", "r²SCAN relaxation, 128 runs (174 atoms): 119 to 1,285 s each on 16 vCPUs (AMD EPYC, Intel Xeon).", "HSE06 single point, 3 runs (174 atoms): 583 to 1,109 s each on 16 vCPUs (AMD EPYC, Intel Xeon)."]}